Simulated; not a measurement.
{"formula": "Rb2NaAlSb2", "space_group": "Ibam", "property": "orbital make-up of the electronic states", "method": {"name": "r²SCAN+rVV10, with Löwdin's projections of the states", "program": "our DFT code", "known_error": "In our tests on 61 crystals, our DFT code and VASP agreed within 0.05 eV on a centre and 1 point on a share nine times in ten, but another choice of orbitals often changes a share by 10 to 60% of itself, and typically moves a centre by 0.1 eV, or by 0.3 for an early metal's d and 0.7 for a metal's p."}, "notes": ["Our DFT code projects the states on free atoms' orbitals, made orthogonal by Löwdin's method, and our own script averages over energy, so counts and shares are approximate.", "A shell's centre is the mean energy of the middle 80% of its filled states, over all its element's atoms, and its marks are the means around their 10% and 90% points. Its count includes its share of the bonds, so a formally empty shell has one too.", "Energies are from the valence-band top, and states are counted down to −17 eV. A shell may have gaps between its marks, so its centre is a mean and needn't be a level. Weight in a distant band can pull a mark far out, and the centre too.", "The shares of the highest filled and the lowest empty state are means over any states that are degenerate with them. Those within 0.3 eV can differ, since a flatter band nearby can outweigh that state.", "These states are calculated without spin–orbit coupling, which would split Rb 4p and Sb 5p.", "The remaining notes are on the crystal's structure and ground state.", "The gap in r²SCAN+rVV10 is typically 20 to 30% too narrow, by our tests."], "caution": "Some of these results are doubtful; see the notes after them.", "values": {"filled_shells": {"Rb 4p": {"electrons_per_atom": 6.0, "centre_eV": -12.0, "lower_mark_eV": -12.1, "upper_mark_eV": -11.9}, "Al 3p": {"electrons_per_atom": 2.0, "centre_eV": null, "lower_mark_eV": null, "upper_mark_eV": -1.1}, "Sb 5s": {"electrons_per_atom": 1.6, "centre_eV": -8.3, "lower_mark_eV": -9.4, "upper_mark_eV": -5.0}, "Sb 5p": {"electrons_per_atom": 4.3, "centre_eV": -1.34, "lower_mark_eV": -3.6, "upper_mark_eV": -0.2}}, "shares_within_0.3_eV_of_the_valence_band_top_percent": {"Sb 5p": 93, "Al 3p": 1, "the rest": 6}, "shares_within_0.3_eV_of_the_conduction_band_bottom_percent": {"Sb 5p": 21, "Al 3p": 6, "Sb 5s": 3, "the rest": 71}, "shares_of_the_highest_filled_state_percent": {"Sb 5p": 96, "the rest": 4}, "shares_of_the_lowest_empty_state_percent": {"Sb 5p": 13, "Al 3p": 11, "Sb 5s": 5, "the rest": 72}}, "structure": {"cell": {"a": 7.178, "b": 16.209, "c": 7.017}, "sites": [["Rb", "8j", 0.2306, 0.1714, 0], ["Na", "4a", 0, 0, 0.25], ["Al", "4b", 0.5, 0, 0.25], ["Sb", "8j", 0.2057, 0.4062, 0]], "relaxed_in": "r²SCAN+rVV10", "starting_structure": "a calculated one, made by putting other elements into a structure from the Materials Project or the Crystallography Open Database and relaxing it with the learned potential PET-OMat"}, "ground_state": {"method": "r²SCAN+rVV10", "program": "our DFT code", "energy_above_hull_meV_per_atom": 0, "magnetic_order": "none"}, "notes_on_the_results": {"notes": ["Part of Al 3p lies far down, among the s bands, which pull its lower mark down to −8.6 eV, and can pull its centre too, which comes out at −3.66 eV, so neither is given as a value.", "The highest energy at which Rb 4p holds most of the states is −11.86 eV, and the next band begins 2.20 eV above that.", "The rest of the states lies in shells that aren't named, such as most elements' outer s, or in no orbital, as between the atoms. At the conduction-band bottom it is so large that the named shells are a poor description. Most metals' empty p shells aren't projected on, so their neighbours' counts and shares take in part of that weight."]}, "run_times": {"this_property": ["Our DFT code, r²SCAN+rVV10 single point with density of states (12 atoms, 4×4×4 k-mesh, 9×9×9 k-mesh for the density of states): 66 s on 16 vCPUs (Intel Xeon)."]}}